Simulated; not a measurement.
{"material": "amorphous SiO₂/largely crystalline HfO₂ with an oxide layer of 75% Lu and 25% Al", "family": "dipole layers between amorphous silica and largely crystalline hafnia", "design": {"dopant": "Al", "codopant": "Lu", "share": 75}, "added_cations_1e14_per_cm2": {"Al": 1.81, "Lu": 5.44}, "method": "Learned potentials made this structure. NEP89 quenched the two films, and PET-MAD relaxed them, and then, with every mass set to 25 u, melted the middle of the stack at 5000 K, held it at 3200 K for 4.5 ps, cooled it to 1400 K in 9 ps and then to 100 K, and relaxed it. r²SCAN at 500 eV (PAW, Γ point, dipole correction) then relaxed it for up to 12 steps, towards 0.12 eV/Å. Atoms tagged 0 stayed where the potentials put them, and those tagged 2 moved as one body. The undoped stacks' and crystalline oxides' values were calculated beforehand in the DFT code, with the same PAW files. A threshold shift is the vacuum step of a blank, which is the same stack with a layer of HfO₂, less this stack's.", "check_against_measurements": "This method missed its check: for six elements, differences between mean shifts were 0.32 V off, where 0.25 was allowed and predicting no change gives 0.44. That supports a large change's direction, and not its size. The other quantities are unchecked. Measured with Al alone, in other stacks: +40 mV for each 10¹⁴/cm² (Suarez-Segovia et al., IEEE Electron Device Letters), and +0.12 V for 0.56 nm of its oxide (Zheng et al., IEEE Transactions on Electron Devices, 2022). No measured shift was compared for Lu.", "limits": "There is no silicon channel, gate metal or fixed charge, and the layer was put at the interface by hand. The potentials have no explicit long-range electrostatics. PET-MAD's energies favour large dipoles more than r²SCAN's do, so it probably exaggerates differences between layers. The slab's free faces can set its gap. The melt's height is fixed by an assumed volume for each oxide, which the added thickness mostly repeats.", "note": "This is one small glass. Its step scatters from glass to glass by 0.6 to 1.2 V, depending on the layer, so only the mean of many is a prediction. A state's shares are as the DFT code divides it among the atoms, and another division would give other shares.", "zero_of_the_shifts": "The blank only adds HfO₂ to HfO₂, which should shift nothing, yet its vacuum step lies 0.26 ± 0.05 V from that of the stack with no layer, for an unknown cause. So the zero of these shifts is unsure by about that much, and those from the blank were mostly more negative than the measured ones. This layer's mean shift is negative from the blank and positive from the stack with no layer, so the calculation doesn't show which way it moves a threshold.", "threshold_shift_of_all_cells_V": {"mean": -0.116, "standard_error": 0.075, "cells": 128, "mean_from_the_stack_with_no_layer": 0.149}, "r2SCAN": {"vacuum_step_hafnia_less_silica_eV": -2.753, "slab_gap_eV": 3.054, "highest_filled_state_shares": {"Si": 0.02, "O": 0.93, "Hf": 0.01, "Lu": 0.03, "Al": 0.01}, "lowest_empty_state_shares": {"Si": 0.0, "O": 0.39, "Hf": 0.61, "Lu": 0.0, "Al": 0.0}, "threshold_shift_V": 0.958, "largest_force_left_eV_per_angstrom": 0.113, "dopants": {"Al": {"effective_coordination_number": 4.9, "oxygen_bond_angstrom": 1.841, "share_of_its_oxygens_on_Si": 0.3, "share_of_its_oxygens_on_Hf": 0.7}, "Lu": {"effective_coordination_number": 4.66, "oxygen_bond_angstrom": 2.191, "share_of_its_oxygens_on_Si": 0.48, "share_of_its_oxygens_on_Hf": 0.48}}, "Si_O_Si_bridges": 40, "oxygens_on_one_Si": 16, "O_O_bonds": 0}, "structure_from_the_learned_potentials": {"cell_angstrom": [10.5, 10.5, 29.0], "elements": "Si O O Si O O Si O O O O O O O O O O O Si Si O Si O O O O Si Si O O Si O O Si Si O Si O Si Si O O O O Si Si O O O O O O O Si Si O O O Si Si Si O O Si O O O Si O O O Si O O O O Hf O O O O Hf O O O O Hf O O O O O O Hf O Hf O O Hf O O O O Hf Hf Hf Hf Hf O Hf Hf Hf Hf O Hf Hf Hf O Hf O O O O Hf O Hf O O O O O O O O O O Hf O O Hf O Hf O O O O O O Lu Al O O Lu O O Lu Lu O Al Lu Lu O O O", "tags": "00100110100011011001000010011011101100100111100001101101110010010111010111121121111211222212122221221222112121112122112211122111221212221122211211111111111111111111", "positions_angstrom": [[9.808, 4.388, 6.107], [6.827, 3.411, 7.901], [7.511, 3.988, 13.119], [0.954, 9.727, 6.555], [6.502, 7.398, 5.559], [4.96, 6.599, 9.933], [3.002, 4.498, 9.295], [2.878, 5.903, 8.463], [8.724, 7.652, 9.865], [0.759, 0.532, 5.569], [5.803, 4.938, 6.111], [9.678, 7.114, 7.563], [5.343, 5.414, 12.426], [3.095, 1.98, 11.687], [9.866, 4.404, 7.722], [3.317, 8.438, 9.426], [8.7, 1.67, 11.957], [4.779, 7.23, 7.396], [6.358, 0.833, 6.543], [9.71, 1.674, 10.691], [8.28, 4.0, 5.713], [10.03, 7.358, 5.999], [0.396, 3.266, 5.614], [7.738, 0.859, 7.441], [6.384, 4.151, 10.418], [0.888, 8.255, 5.873], [6.811, 3.658, 6.305], [9.482, 6.587, 10.891], [2.513, 9.871, 11.428], [4.859, 0.7, 7.259], [0.007, 4.241, 9.186], [3.518, 7.421, 11.91], [5.531, 2.652, 12.368], [3.263, 0.778, 7.693], [5.85, 3.155, 9.204], [3.238, 4.926, 10.885], [3.914, 7.117, 8.739], [10.159, 9.804, 7.577], [4.007, 2.34, 12.987], [6.037, 6.415, 6.754], [4.265, 3.652, 8.72], [4.171, 1.077, 13.95], [5.987, 1.685, 9.795], [1.574, 3.765, 9.148], [4.328, 6.063, 11.323], [0.844, 1.93, 6.42], [7.196, 6.24, 7.913], [6.655, 10.052, 5.562], [10.175, 5.834, 5.433], [0.801, 5.608, 14.727], [10.418, 5.655, 9.931], [2.39, 1.992, 6.983], [0.008, 6.95, 12.149], [2.327, 0.881, 10.794], [7.415, 8.677, 5.956], [9.26, 10.066, 15.354], [9.69, 3.157, 10.062], [2.985, 0.898, 9.301], [9.21, 0.554, 8.088], [8.287, 7.394, 8.331], [7.782, 0.07, 14.793], [6.299, 2.237, 5.698], [8.869, 8.301, 5.312], [3.72, 8.872, 10.973], [10.222, 1.77, 7.619], [7.395, 4.103, 17.981], [1.197, 1.62, 15.439], [6.309, 4.113, 12.029], [7.6, 8.695, 7.598], [9.006, 0.576, 9.692], [2.43, 9.941, 7.223], [6.246, 3.016, 17.724], [9.862, 0.164, 20.061], [7.711, 9.36, 18.786], [8.774, 6.588, 17.889], [6.193, 9.093, 23.677], [4.185, 1.507, 19.573], [1.001, 5.944, 18.024], [2.694, 9.096, 23.679], [0.735, 0.548, 17.962], [2.568, 2.783, 19.443], [10.15, 6.837, 16.219], [6.658, 10.03, 15.907], [4.439, 6.69, 21.675], [9.665, 4.672, 16.338], [6.257, 6.666, 19.712], [4.438, 2.692, 23.251], [9.691, 6.654, 23.636], [0.941, 9.415, 21.866], [2.691, 3.841, 23.688], [9.23, 2.583, 19.426], [6.189, 1.4, 23.622], [2.604, 3.812, 16.33], [2.692, 0.03, 22.145], [0.933, 1.445, 21.666], [6.193, 0.031, 22.149], [4.437, 1.44, 21.665], [3.402, 6.752, 14.986], [9.692, 0.034, 22.152], [9.693, 9.098, 23.684], [3.878, 5.852, 17.729], [4.442, 9.413, 21.86], [7.942, 1.444, 21.67], [4.443, 7.946, 23.255], [0.643, 3.618, 15.479], [0.947, 9.365, 19.232], [0.939, 2.692, 23.256], [0.632, 10.181, 15.982], [6.186, 3.841, 23.678], [2.398, 4.478, 18.26], [8.008, 0.944, 19.564], [0.695, 1.888, 19.432], [7.944, 7.947, 23.256], [0.598, 3.356, 17.959], [6.189, 5.281, 22.155], [2.69, 5.282, 22.161], [4.3, 6.941, 19.385], [10.141, 7.971, 19.864], [0.942, 7.949, 23.261], [9.689, 1.402, 23.626], [5.354, 3.215, 16.39], [4.705, 8.426, 18.018], [0.598, 8.574, 17.397], [9.691, 5.284, 22.162], [7.944, 6.693, 21.674], [9.288, 4.477, 18.31], [2.623, 5.52, 20.063], [5.253, 3.093, 19.039], [7.942, 4.167, 21.869], [7.945, 9.415, 21.863], [4.424, 0.763, 17.739], [2.692, 6.654, 23.632], [7.047, 1.516, 17.873], [2.687, 1.399, 23.617], [0.94, 4.168, 21.874], [6.194, 6.651, 23.626], [8.156, 7.479, 19.506], [6.035, 0.375, 20.017], [4.437, 4.164, 21.864], [7.939, 2.695, 23.256], [9.689, 3.844, 23.688], [5.997, 9.969, 17.695], [2.47, 0.214, 20.011], [0.937, 6.695, 21.678], [9.856, 5.421, 20.061], [10.024, 3.463, 13.82], [2.717, 9.948, 16.07], [0.743, 1.202, 10.891], [2.851, 7.943, 16.646], [8.556, 2.567, 13.489], [8.778, 6.95, 14.952], [8.292, 5.849, 11.64], [1.763, 7.102, 13.528], [0.966, 8.242, 15.062], [7.294, 10.196, 13.316], [9.186, 5.549, 13.495], [4.226, 4.823, 15.389], [5.139, 9.522, 11.159], [0.909, 6.571, 19.797], [6.494, 0.541, 11.561], [3.424, 1.454, 15.834], [7.949, 1.698, 14.827], [2.344, 7.914, 19.401], [3.491, 3.606, 13.842]]}, "structure_after_r2SCAN": {"cell_angstrom": [10.5, 10.5, 29.0], "elements": "Si O O Si O O Si O O O O O O O O O O O Si Si O Si O O O O Si Si O O Si O O Si Si O Si O Si Si O O O O Si Si O O O O O O O Si Si O O O Si Si Si O O Si O O O Si O O O Si O O O O Hf O O O O Hf O O O O Hf O O O O O O Hf O Hf O O Hf O O O O Hf Hf Hf Hf Hf O Hf Hf Hf Hf O Hf Hf Hf O Hf O O O O Hf O Hf O O O O O O O O O O Hf O O Hf O Hf O O O O O O Lu Al O O Lu O O Lu Lu O Al Lu Lu O O O", "tags": "00100110100011011001000010011011101100100111100001101101110010010111010111121121111211222212122221221222112121112122112211122111221212221122211211111111111111111111", "positions_angstrom": [[9.808, 4.388, 6.107], [6.827, 3.411, 7.901], [7.364, 4.037, 13.108], [0.954, 9.727, 6.555], [6.502, 7.398, 5.559], [4.942, 6.622, 9.95], [2.991, 4.492, 9.276], [2.878, 5.903, 8.463], [8.702, 7.69, 9.855], [0.759, 0.532, 5.569], [5.803, 4.938, 6.111], [9.678, 7.114, 7.563], [5.239, 5.443, 12.442], [2.972, 2.038, 11.615], [9.866, 4.404, 7.722], [3.263, 8.433, 9.39], [8.633, 1.696, 11.927], [4.779, 7.23, 7.396], [6.358, 0.833, 6.543], [9.661, 1.688, 10.675], [8.28, 4.0, 5.713], [10.03, 7.358, 5.999], [0.396, 3.266, 5.614], [7.738, 0.859, 7.441], [6.311, 4.188, 10.403], [0.888, 8.255, 5.873], [6.811, 3.658, 6.305], [9.439, 6.587, 10.834], [2.471, 9.882, 11.413], [4.859, 0.7, 7.259], [0.005, 4.247, 9.18], [3.434, 7.446, 11.862], [5.417, 2.687, 12.304], [3.263, 0.778, 7.693], [5.831, 3.18, 9.182], [3.209, 4.926, 10.866], [3.914, 7.117, 8.739], [10.159, 9.804, 7.577], [3.907, 2.362, 12.893], [6.037, 6.415, 6.754], [4.265, 3.652, 8.72], [4.021, 1.099, 13.862], [5.956, 1.705, 9.75], [1.565, 3.757, 9.138], [4.254, 6.089, 11.309], [0.844, 1.93, 6.42], [7.196, 6.24, 7.913], [6.655, 10.052, 5.562], [10.175, 5.834, 5.433], [0.589, 5.789, 14.616], [10.424, 5.673, 9.916], [2.39, 1.992, 6.983], [-0.125, 7.041, 12.101], [2.258, 0.883, 10.755], [7.415, 8.677, 5.956], [9.064, 10.138, 15.268], [9.678, 3.167, 10.055], [2.968, 0.89, 9.296], [9.21, 0.554, 8.088], [8.287, 7.394, 8.331], [7.596, 0.117, 14.695], [6.299, 2.237, 5.698], [8.869, 8.301, 5.312], [3.661, 8.884, 10.921], [10.222, 1.77, 7.619], [7.105, 4.3, 17.701], [0.989, 1.819, 15.307], [6.188, 4.135, 12.002], [7.6, 8.695, 7.598], [8.954, 0.58, 9.688], [2.43, 9.941, 7.223], [5.974, 3.188, 17.502], [9.561, 0.411, 19.858], [7.392, 9.555, 18.648], [8.475, 6.797, 17.691], [5.877, 9.384, 23.47], [3.894, 1.754, 19.369], [0.718, 6.182, 17.81], [2.379, 9.386, 23.472], [0.453, 0.774, 17.78], [2.276, 3.027, 19.237], [9.914, 7.088, 16.035], [6.449, 10.108, 15.792], [4.124, 6.981, 21.467], [9.354, 4.884, 16.112], [5.968, 6.762, 19.587], [4.122, 2.983, 23.044], [9.376, 6.945, 23.429], [0.626, 9.706, 21.658], [2.376, 4.132, 23.481], [8.936, 2.815, 19.195], [5.873, 1.69, 23.414], [2.385, 4.042, 16.169], [2.376, 0.321, 21.938], [0.618, 1.735, 21.459], [5.878, 0.321, 21.942], [4.122, 1.73, 21.458], [3.2, 6.921, 14.868], [9.377, 0.325, 21.944], [9.377, 9.388, 23.476], [3.645, 6.017, 17.579], [4.127, 9.704, 21.653], [7.626, 1.734, 21.462], [4.128, 8.237, 23.048], [0.422, 3.813, 15.39], [0.654, 9.596, 19.055], [0.623, 2.983, 23.049], [0.443, 10.393, 15.825], [5.871, 4.132, 23.471], [2.115, 4.717, 18.069], [7.715, 1.183, 19.367], [0.405, 2.123, 19.217], [7.629, 8.237, 23.049], [0.311, 3.586, 17.726], [5.874, 5.572, 21.948], [2.374, 5.572, 21.954], [4.032, 7.131, 19.207], [9.822, 8.209, 19.661], [0.626, 8.239, 23.054], [9.374, 1.693, 23.419], [5.084, 3.322, 16.167], [4.451, 8.603, 17.877], [0.338, 8.794, 17.237], [9.376, 5.575, 21.955], [7.629, 6.983, 21.466], [8.98, 4.701, 18.072], [2.299, 5.765, 19.87], [4.977, 3.311, 18.809], [7.627, 4.457, 21.661], [7.63, 9.706, 21.656], [4.156, 0.967, 17.575], [2.376, 6.944, 23.425], [6.773, 1.704, 17.671], [2.372, 1.69, 23.409], [0.625, 4.459, 21.666], [5.879, 6.942, 23.419], [7.859, 7.677, 19.303], [5.731, 0.63, 19.824], [4.121, 4.454, 21.656], [7.624, 2.986, 23.048], [9.373, 4.134, 23.481], [5.715, 10.153, 17.541], [2.154, 0.486, 19.819], [0.622, 6.986, 21.471], [9.558, 5.666, 19.846], [9.863, 3.55, 13.728], [2.498, 10.145, 15.951], [0.67, 1.155, 10.878], [2.596, 8.132, 16.499], [8.413, 2.621, 13.42], [8.543, 7.159, 14.777], [8.248, 5.793, 11.517], [1.595, 7.266, 13.402], [0.785, 8.426, 14.919], [7.178, 10.174, 13.224], [8.991, 5.625, 13.447], [4.049, 5.007, 15.202], [5.095, 9.503, 11.076], [0.603, 6.816, 19.581], [6.505, 0.487, 11.406], [3.219, 1.686, 15.66], [7.741, 1.746, 14.721], [2.053, 8.148, 19.203], [3.364, 3.608, 13.775]]}, "run_times": ["melt and quench of 2 cells with the learned potential PET-MAD, 64 runs (164 atoms): 2,341 to 5,345 s each on 4 vCPUs (AMD EPYC, Intel Xeon).", "r²SCAN relaxation, 128 runs (164 atoms): 129 to 1,800 s each on 16 vCPUs (AMD EPYC, Intel Xeon).", "HSE06 single point, 4 runs (164 atoms): 453 to 1,175 s each on 16 vCPUs (AMD EPYC, Intel Xeon)."]}